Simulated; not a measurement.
{"formula": "Ba2HfS4", "space_group": "I4/mmm", "property": "large polarons", "method": {"name": "r²SCAN+rVV10, by Fröhlich's model and Feynman's solution of it, from the band masses, the Born charges and the vibrations at Γ, with the response to a field in r²SCAN", "program": "dft", "known_error": "In our tests on six simple semiconductors and halides, the electrons' coupling lay within 20% of the value that follows from measurements in five (listed by Devreese, arXiv:cond-mat/0004497) and was half of it in CuCl (whose measured phonon we took from memory), and holes, edges of d or f bands and compounds of Pb, Bi or Po weren't tested."}, "notes": ["Spin–orbit coupling is left out. Where the edge is made of the p, d or f levels of Hf, it can change a mass severalfold, and the other values change with the mass.", "Masses are in electron masses, at the polar phonons' energy from each band edge, and α is the Fröhlich coupling. The model leaves out short-range forces, which can trap a carrier whatever its α.", "Here k is in the reciprocal vectors of the cell that is given.", "The remaining notes are on the crystal's structure and ground state.", "The gap in r²SCAN+rVV10 is typically 20 to 30% too narrow, by our tests."], "caution": "Some of these results are doubtful; see the notes after them.", "values": {"electron_frohlich_coupling": 1.58, "electron_polaron_binding_meV": 54, "electron_polaron_mass_m_e": 0.46, "hole_frohlich_coupling": 2.79, "hole_polaron_binding_meV": 96, "hole_polaron_mass_m_e": 2.0, "mean_longitudinal_polar_phonon_meV": 33}, "structure": {"cell": {"a": 4.925, "c": 15.732}, "sites": [["Ba", "4e", 0, 0, 0.3579], ["Hf", "2a", 0, 0, 0], ["S", "4c", 0, 0.5, 0], ["S", "4e", 0, 0, 0.1625]], "relaxed_in": "r²SCAN+rVV10", "starting_structure": "a calculated one from the Materials Project"}, "ground_state": {"method": "r²SCAN+rVV10", "program": "dft", "energy_above_hull_meV_per_atom": 1, "magnetic_order": "none"}, "notes_on_the_results": {"notes": ["ε∞ is 6.15 and ε₀ is 28.5, and 1/ε∞ − 1/ε₀, as a mean over directions, is 0.126. The longitudinal polar modes that screen most lie between 26 and 53 meV.", "Electrons, at Γ: the conductivity mass is 0.29, and α uses ⟨√m⟩² = 0.39. Summed over the polar modes, α is 1.58, and with a mean phonon of 34 meV the length √(ħ/2mω) is 17.1 Å. The polaron is bound by 54.2 meV, and its mass is 0.46. With the band's anisotropy, the coupling is taken to add to the polaron's mass as α = 2.34 would in a round band. By direction and band, the masses run from about 0.18 to 5.8 or more, so one mass stands for them only roughly.", "Holes, at the zone-boundary point k = (0.5, 0.5, 0): the conductivity mass is 0.94, and α uses ⟨√m⟩² = 1.1. Summed over the polar modes, α is 2.79, and with a mean phonon of 33 meV the length √(ħ/2mω) is 10.1 Å. The polaron is bound by 95.6 meV, and its mass is 2.0. With the band's anisotropy, the coupling is taken to add to the polaron's mass as α = 3.45 would in a round band. By direction and band, the masses run from about 0.50 to 4.6 or more, so one mass stands for them only roughly. Another valley, 0.12 eV further from the gap, is left out.", "With so narrow a calculated gap, ε∞ and a light band's mass can be far off, and the polarons' values with them."]}, "run_times": {"this_property": ["r²SCAN+rVV10 finite-difference Γ-point phonons with their ground state (7 atoms, 147 k-points): 66 s on 16 vCPUs (AMD EPYC).", "r²SCAN DFPT permittivity and Born charges with their ground state (7 atoms, 147 k-points, 1,872-point k-mesh for the field's response in a reduced basis): 7.3 min on 16 vCPUs (Intel Xeon).", "r²SCAN+rVV10 single point with band energies, 5 runs (7 atoms, 75 k-points): from 7 s (bands at 14 k-points) to 11 s (bands at 15 k-points) on 4 vCPUs (Intel Xeon), summing to 45 s.", "Together these used 2.3 vCPU-hours."]}}